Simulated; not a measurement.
{"formula": "FeRh5Cu2", "space_group": "I4/mmm", "property": "plasma frequency and Fermi velocity", "method": {"name": "r²SCAN", "program": "The DFT code and BoltzTraP2 26.3.1", "known_error": "In our tests on 28 metals, its plasma frequencies missed the measured ones by 13% in the median and were mostly too high, most of all in the magnets Fe and FeSn, at 1.7 and 2.6 times the measured."}, "notes": ["BoltzTraP2 interpolated the bands from 6132 irreducible k-points. The sums over the Fermi surface are at 300 K, without spin–orbit coupling. The plasma frequency is Drude's, unscreened. All electrons are taken to have one mean free path λ, which isn't calculated. Correlations that make electrons heavier are left out.", "These are the figures of the magnetic order that is given, and can change much with that order.", "The remaining notes are on the crystal's structure and ground state.", "r²SCAN puts the magnetic metals Cr, Fe and Co too low in energy beside many of their compounds, so one that has been made can seem unstable, most of all where that element is among its competing phases.", "r²SCAN can give a metal moments that are too large, or that the real one lacks, and can choose the wrong order."], "structure": {"cell": {"a": 3.785, "c": 14.622}, "sites": [["Fe", "2a", 0, 0, 0], ["Rh", "2b", 0, 0, 0.5], ["Rh", "8g", 0, 0.5, 0.1256], ["Cu", "4e", 0, 0, 0.2501]], "relaxed_in": "r²SCAN", "starting_structure": "a calculated one from the Alexandria database"}, "values": {"plasma_frequency_eV": 3.26, "rms_fermi_velocity_1e5_m_per_s": 2.41, "resistivity_times_mean_free_path_1e-16_ohm_m2": 12.3, "lowest_plasma_frequency_eV": 3.23, "highest_plasma_frequency_eV": 3.32, "resistivity_times_mean_free_path_along_best_axis_1e-16_ohm_m2": 12.2, "resistivity_times_mean_free_path_along_worst_axis_1e-16_ohm_m2": 12.5}, "ground_state": {"method": "r²SCAN", "program": "dft", "energy_above_hull_meV_per_atom": 59, "magnetic_order": "antiferromagnetic"}, "notes_on_the_results": {"notes": ["The plasma frequency is 3.23 eV in the ab plane and 3.32 along c, with a root mean square of 3.26. On their own k-mesh, these sums have 0.92 states per eV and atom at the Fermi level.", "The resistivity times λ is 12.2 × 10⁻¹⁶ Ω m² in the ab plane and 12.5 along c, with a harmonic mean of 12.3."]}, "run_times": {"this_property": ["r²SCAN single point with band energies, 40 runs (16 atoms, 540 k-points, spin-polarised): from 35 s (bands at 112 k-points) to 1.8 min (bands at 306 k-points) on 16 vCPUs (AMD EPYC), summing to 54 min.", "BoltzTraP2, band interpolation and Boltzmann transport, 4 runs (16 atoms, 28 bands): from 7 s (112 irreducible k-points) to 21 s (2,018 irreducible k-points) on 4 vCPUs (AMD EPYC), summing to 47 s.", "BoltzTraP2, band interpolation and Boltzmann transport (16 atoms, 28 bands, 6,132 irreducible k-points): 1.9 min on 32 vCPUs (AMD EPYC).", "Together these used 15 vCPU-hours."]}}